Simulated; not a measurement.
{"material": "PbHfO₃/SrSnO₃ on SrSnO₃(001)", "family": "junctions of perovskite oxides", "design": {"substrate": "SrSnO3", "face": "001", "first": "PbHfO3", "second": "SrSnO3"}, "junction": "PbHfO₃/SrSnO₃ on SrSnO₃(001)", "structure": "perovskite", "substrate": "SrSnO₃", "face": "(001)", "method": {"program": "dft", "version": "0.2.0 for most permittivities and relaxations of superlattices", "settings": "PAW at 520 eV. Each layer is relaxed in r²SCAN as a strained bulk crystal. Its band edges are those of a dielectric-dependent hybrid, which is PBE0 with its share of exact exchange set once to the inverse of the layer's electronic permittivity in r²SCAN. r²SCAN adds the shifts from a finer k-mesh and from spin–orbit coupling. The potentials at the atoms of an r²SCAN superlattice line up the two layers, whose middles are held while the interfaces relax, and the barriers are the mean of its two interfaces'."}, "check_against_measurements": {"summary": "The barrier for holes was compared with five measured junctions (Schafranek et al., 2011; Treske et al., 2015; Baniecki et al., 2017; Kim et al., 2019; Hoffmann et al., 2026), which are too few for a verdict. Two of the five are photoemission values that their authors think 0.3 and 0.4 eV too small, and two more junctions were left out since laboratories disagree. Its mean error was 0.58 eV in a value, more than the measured values' mean size of 0.34 eV, and 0.43 eV in a change between two junctions, which beats predicting no change (0.73 eV) only through one of the five. Two barriers calculated as 1.1 eV were measured as 0.16 and 0.30 eV, and one calculated as −0.54 eV as 0.15 eV. HSE06, which hadn't been chosen beforehand, did better on the same five, with 0.37 eV in a value and 0.16 eV in a change. The barrier for electrons did worse than predicting no change, with a mean error of 1.2 eV on six junctions, whose values were derived from valence offsets and gaps, or from tunnelling fits that their authors call underestimates (Kim et al., 2017 and 2019; Cho et al., 2021). Alloys and the gaps are unchecked.", "properties": {"barrier for holes": {"bar": "missed, with too few cases, an error in a change of 0.43 eV, against a bar of 0.35 and 0.73 for predicting no change, and an error in a value of 0.58 eV, against a bar of 0.17", "least_change_taken_as_resolved": "0.75 eV"}}, "failed": {"barrier for electrons": "an error in a change of 0.83 eV, against a bar of 0.13 and 0.27 for predicting no change"}}, "warnings": "An alloy is one small ordered cell, the interfaces are undoped, and the atoms don't vibrate. Whether a layer could be grown, or would relax its strain, separate or take another structure, is untested. Each bulk layer keeps a centre of inversion, so a ferroelectric is calculated unpolarised. The superlattice's free planes can polarise. In five junctions with a titanate, barring their moves in the plane changed the r²SCAN line-up by up to 0.05 eV. Relaxed in the DFT code's r²SCAN, eleven alloys' lattice constants lay from 0.1% below to 0.8% above the interpolated ones, so an alloy's strains can be out by that much. Two B cations in equal amounts are in rock-salt order, whose gap may be far from a random alloy's. The layers share an AO plane at one interface and a BO₂ plane at the other, and the barriers are the mean of the two. Those planes leave no charge even where the cations' valences differ, so any electron gas is left out.", "definitions": "The barrier for electrons is the second layer's conduction edge less the first's, and that for holes is the first's valence edge less the second's. Of the four methods, the last is the result, and the only one that the check against measurements speaks of. The substrate only sets the lattice in the plane. Strain is positive under tension, against a lattice that in an alloy is interpolated linearly between calculated ones.", "barriers_from_the_first_layer_into_the_second_eV": {"r²SCAN": {"electrons": -1.152, "holes": 0.673}, "HSE06": {"electrons": -1.185, "holes": 1.055}, "dielectric-dependent hybrid": {"electrons": -0.992, "holes": 1.442}, "that hybrid with spin–orbit coupling": {"electrons": -0.614, "holes": 1.436}}, "calculated_alignment": "staggered (type II)", "layers": [{"material": "PbHfO₃", "is_an_ordered_model_of_an_alloy": false, "strains_along_the_cell_vectors_in_the_plane_percent": [-1.57, -1.57], "principal_strains_in_the_plane_percent": [-1.57, -1.57], "strain_along_the_growth_percent": 1.37, "mean_bonds_A": {"Hf–O": 2.08}, "mean_B_O_B_angles_degrees": {"in the plane": 156.8, "across the plane": 162.1}, "electronic_permittivity_r2scan": 5.78, "share_of_exact_exchange": 0.173, "orbitals_of_the_edges_r2scan": {"valence": {"O 2p": 0.756, "Pb 6s": 0.235}, "conduction": {"O 2s": 0.152, "O 2p": 0.084, "Hf 5s": 0.01, "Hf 6s": 0.006, "Hf 5d": 0.049, "Pb 6p": 0.698}}, "gap_eV": {"r²SCAN": 3.11, "HSE06": 3.673, "dielectric-dependent hybrid": 3.827, "that hybrid with spin–orbit coupling": 3.458}, "structure_before_relaxing_A": {"symbols": ["O", "O", "O", "O", "O", "O", "O", "O", "O", "O", "O", "O", "Hf", "Hf", "Hf", "Hf", "Pb", "Pb", "Pb", "Pb"], "cell": [[5.723, 0.0, 0.0], [0.0, 5.723, 0.0], [0.0, 0.0, 8.300194]], "positions": [[1.287675, 1.573825, -0.207511], [4.149175, 1.287675, 0.207511], [1.573825, 4.435325, -0.207511], [4.435325, 4.149175, 0.207511], [0.286142, 0.0, 2.075048], [2.575358, 2.8615, 2.075048], [1.287675, 1.573825, 4.357608], [4.149175, 1.287675, 3.942586], [1.573825, 4.435325, 4.357608], [4.435325, 4.149175, 3.942586], [-0.286142, 0.0, 6.225145], [3.147642, 2.8615, 6.225145], [0.0, 0.0, 0.0], [2.8615, 2.8615, 0.0], [0.0, 0.0, 4.150097], [2.8615, 2.8615, 4.150097], [2.8615, 0.0, 2.075048], [0.0, 2.8615, 2.075048], [2.8615, 0.0, 6.225145], [0.0, 2.8615, 6.225145]]}, "structure_after_relaxing_A": {"symbols": ["O", "O", "O", "O", "O", "O", "O", "O", "O", "O", "O", "O", "Hf", "Hf", "Hf", "Hf", "Pb", "Pb", "Pb", "Pb"], "cell": [[5.723, 0.0, 0.0], [0.0, 5.723, 0.0], [0.0, 0.0, 8.334609]], "positions": [[1.186072, 1.674164, 8.103573], [4.047572, 1.187336, 0.231036], [1.675428, 4.535664, 8.103573], [4.536928, 4.048836, 0.231036], [0.325686, 0.04057, 2.083652], [2.535814, 2.90207, 2.083652], [1.186072, 1.674164, 4.398341], [4.047572, 1.187336, 3.936269], [1.675428, 4.535664, 4.398341], [4.536928, 4.048836, 3.936269], [5.397314, -0.04057, 6.250957], [3.187186, 2.82093, 6.250957], [0.0, -0.0, 0.0], [2.8615, 2.8615, 0.0], [0.0, -0.0, 4.167305], [2.8615, 2.8615, 4.167305], [2.856115, -0.085265, 2.083652], [0.005385, 2.776235, 2.083652], [2.866885, 0.085265, 6.250957], [-0.005385, 2.946765, 6.250957]]}}, {"material": "SrSnO₃", "is_an_ordered_model_of_an_alloy": false, "strains_along_the_cell_vectors_in_the_plane_percent": [0.0, 0.0], "principal_strains_in_the_plane_percent": [0.0, 0.0], "strain_along_the_growth_percent": -0.06, "mean_bonds_A": {"Sn–O": 2.06}, "mean_B_O_B_angles_degrees": {"in the plane": 158.3, "across the plane": 158.1}, "electronic_permittivity_r2scan": 3.98, "share_of_exact_exchange": 0.251, "orbitals_of_the_edges_r2scan": {"valence": {"O 2p": 0.992, "Sr 4p": 0.006}, "conduction": {"O 2s": 0.236, "O 2p": 0.208, "Sn 5s": 0.456, "Sr 4s": 0.007, "Sr 5s": 0.092}}, "gap_eV": {"r²SCAN": 2.631, "HSE06": 3.542, "dielectric-dependent hybrid": 4.276, "that hybrid with spin–orbit coupling": 4.281}, "structure_before_relaxing_A": {"symbols": ["O", "O", "O", "O", "O", "O", "O", "O", "O", "O", "O", "O", "Sn", "Sn", "Sn", "Sn", "Sr", "Sr", "Sr", "Sr"], "cell": [[5.723, 0.0, 0.0], [0.0, 5.723, 0.0], [0.0, 0.0, 8.094]], "positions": [[1.287675, 1.573825, -0.202339], [4.149175, 1.287675, 0.202339], [1.573825, 4.435325, -0.202339], [4.435325, 4.149175, 0.202339], [0.286166, 0.0, 2.0235], [2.575334, 2.8615, 2.0235], [1.287675, 1.573825, 4.249339], [4.149175, 1.287675, 3.844661], [1.573825, 4.435325, 4.249339], [4.435325, 4.149175, 3.844661], [-0.286166, 0.0, 6.0705], [3.147666, 2.8615, 6.0705], [0.0, 0.0, 0.0], [2.8615, 2.8615, 0.0], [0.0, 0.0, 4.047], [2.8615, 2.8615, 4.047], [2.8615, 0.0, 2.0235], [0.0, 2.8615, 2.0235], [2.8615, 0.0, 6.0705], [0.0, 2.8615, 6.0705]]}, "structure_after_relaxing_A": {"symbols": ["O", "O", "O", "O", "O", "O", "O", "O", "O", "O", "O", "O", "Sn", "Sn", "Sn", "Sn", "Sr", "Sr", "Sr", "Sr"], "cell": [[5.723, 0.0, 0.0], [0.0, 5.723, 0.0], [0.0, 0.0, 8.089537]], "positions": [[1.243903, 1.615774, 7.803698], [4.105403, 1.245726, 0.285839], [1.617597, 4.477274, 7.803698], [4.479097, 4.107226, 0.285839], [0.38416, 0.076092, 2.022384], [2.47734, 2.937592, 2.022384], [1.243903, 1.615774, 4.330608], [4.105403, 1.245726, 3.758929], [1.617597, 4.477274, 4.330608], [4.479097, 4.107226, 3.758929], [5.33884, -0.076092, 6.067153], [3.24566, 2.785408, 6.067153], [0.0, 0.0, -0.0], [2.8615, 2.8615, -0.0], [-0.0, 0.0, 4.044769], [2.8615, 2.8615, 4.044769], [2.892675, -0.151391, 2.022384], [-0.031175, 2.710109, 2.022384], [2.830325, 0.151391, 6.067153], [0.031175, 3.012891, 6.067153]]}}], "superlattice": {"thicknesses_A": {"PbHfO₃": 22.9, "SrSnO₃": 26.3}, "atoms_held": [1, 3, 6, 8, 11, 14, 17, 20, 23, 26, 29, 31, 34, 36, 39, 42, 45, 48, 51, 53, 56, 59, 63, 66, 70, 73, 76, 79, 82, 85, 89, 92, 95, 98, 102, 105, 108, 111, 115, 118], "structure_before_relaxing_A": {"symbols": ["O", "O", "O", "O", "O", "O", "O", "O", "O", "O", "O", "O", "O", "O", "O", "O", "O", "O", "O", "O", "O", "O", "O", "O", "O", "O", "O", "O", "O", "O", "O", "O", "O", "Hf", "Hf", "Hf", "Hf", "Hf", "Hf", "Hf", "Hf", "Hf", "Hf", "Hf", "Pb", "Pb", "Pb", "Pb", "Pb", "Pb", "Pb", "Pb", "Pb", "Pb", "Pb", "O", "O", "O", "O", "O", "O", "O", "O", "O", "O", "O", "O", "O", "O", "O", "O", "O", "O", "O", "O", "O", "O", "O", "O", "O", "O", "O", "O", "O", "O", "O", "O", "O", "O", "O", "O", "O", "O", "O", "Sn", "Sn", "Sn", "Sn", "Sn", "Sn", "Sn", "Sn", "Sn", "Sn", "Sn", "Sn", "Sn", "Sr", "Sr", "Sr", "Sr", "Sr", "Sr", "Sr", "Sr", "Sr", "Sr", "Sr", "Sr", "Sr"], "cell": [[5.723, 0.0, 0.0], [0.0, 5.723, 0.0], [0.0, 0.0, 49.21117]], "positions": [[1.186072, 1.674164, 48.980134], [1.186072, 1.674164, 8.103573], [1.186072, 1.674164, 16.438182], [4.047572, 1.187336, 8.565645], [4.047572, 1.187336, 16.900254], [1.675428, 4.535664, 48.980134], [1.675428, 4.535664, 8.103573], [1.675428, 4.535664, 16.438182], [4.536928, 4.048836, 8.565645], [4.536928, 4.048836, 16.900254], [0.325686, 0.04057, 2.083652], [0.325686, 0.04057, 10.418261], [0.325686, 0.04057, 18.75287], [2.535814, 2.90207, 2.083652], [2.535814, 2.90207, 10.418261], [2.535814, 2.90207, 18.75287], [1.186072, 1.674164, 4.398341], [1.186072, 1.674164, 12.73295], [1.186072, 1.674164, 21.067559], [4.047572, 1.187336, 3.936269], [4.047572, 1.187336, 12.270878], [4.047572, 1.187336, 20.605487], [1.675428, 4.535664, 4.398341], [1.675428, 4.535664, 12.73295], [1.675428, 4.535664, 21.067559], [4.536928, 4.048836, 3.936269], [4.536928, 4.048836, 12.270878], [4.536928, 4.048836, 20.605487], [5.397314, 5.68243, 6.250957], [5.397314, 5.68243, 14.585566], [3.187186, 2.82093, 6.250957], [3.187186, 2.82093, 14.585566], [3.187186, 2.82093, 22.920175], [0.0, 0.0, -0.0], [0.0, 0.0, 8.334609], [0.0, 0.0, 16.669218], [2.8615, 2.8615, 8.334609], [2.8615, 2.8615, 16.669218], [0.0, 0.0, 4.167305], [0.0, 0.0, 12.501914], [0.0, 0.0, 20.836523], [2.8615, 2.8615, 4.167305], [2.8615, 2.8615, 12.501914], [2.8615, 2.8615, 20.836523], [2.856115, 5.637735, 2.083652], [2.856115, 5.637735, 10.418261], [2.856115, 5.637735, 18.75287], [0.005385, 2.776235, 2.083652], [0.005385, 2.776235, 10.418261], [0.005385, 2.776235, 18.75287], [2.866885, 0.085265, 6.250957], [2.866885, 0.085265, 14.585566], [5.717615, 2.946765, 6.250957], [5.717615, 2.946765, 14.585566], [5.717615, 2.946765, 22.920175], [1.243903, 1.615774, 24.65672], [1.243903, 1.615774, 32.746257], [1.243903, 1.615774, 40.835794], [4.105403, 1.245726, 25.228398], [4.105403, 1.245726, 33.317935], [4.105403, 1.245726, 41.407472], [4.105403, 1.245726, 0.285839], [1.617597, 4.477274, 24.65672], [1.617597, 4.477274, 32.746257], [1.617597, 4.477274, 40.835794], [4.479097, 4.107226, 25.228398], [4.479097, 4.107226, 33.317935], [4.479097, 4.107226, 41.407472], [4.479097, 4.107226, 0.285839], [0.38416, 0.076092, 26.964943], [0.38416, 0.076092, 35.05448], [0.38416, 0.076092, 43.144017], [2.47734, 2.937592, 26.964943], [2.47734, 2.937592, 35.05448], [2.47734, 2.937592, 43.144017], [1.243903, 1.615774, 29.273167], [1.243903, 1.615774, 37.362704], [1.243903, 1.615774, 45.452241], [4.105403, 1.245726, 28.701488], [4.105403, 1.245726, 36.791025], [4.105403, 1.245726, 44.880562], [1.617597, 4.477274, 29.273167], [1.617597, 4.477274, 37.362704], [1.617597, 4.477274, 45.452241], [4.479097, 4.107226, 28.701488], [4.479097, 4.107226, 36.791025], [4.479097, 4.107226, 44.880562], [5.33884, 5.646908, 22.920175], [5.33884, 5.646908, 31.009712], [5.33884, 5.646908, 39.099249], [5.33884, 5.646908, 47.188786], [3.24566, 2.785408, 31.009712], [3.24566, 2.785408, 39.099249], [3.24566, 2.785408, 47.188786], [0.0, -0.0, 24.942559], [0.0, -0.0, 33.032096], [0.0, -0.0, 41.121633], [2.8615, 2.8615, 24.942559], [2.8615, 2.8615, 33.032096], [2.8615, 2.8615, 41.121633], [2.8615, 2.8615, -0.0], [0.0, -0.0, 28.987328], [0.0, -0.0, 37.076865], [0.0, -0.0, 45.166402], [2.8615, 2.8615, 28.987328], [2.8615, 2.8615, 37.076865], [2.8615, 2.8615, 45.166402], [2.892675, 5.571609, 26.964943], [2.892675, 5.571609, 35.05448], [2.892675, 5.571609, 43.144017], [5.691825, 2.710109, 26.964943], [5.691825, 2.710109, 35.05448], [5.691825, 2.710109, 43.144017], [2.830325, 0.151391, 22.920175], [2.830325, 0.151391, 31.009712], [2.830325, 0.151391, 39.099249], [2.830325, 0.151391, 47.188786], [0.031175, 3.012891, 31.009712], [0.031175, 3.012891, 39.099249], [0.031175, 3.012891, 47.188786]]}, "structure_after_relaxing_A": {"symbols": ["O", "O", "O", "O", "O", "O", "O", "O", "O", "O", "O", "O", "O", "O", "O", "O", "O", "O", "O", "O", "O", "O", "O", "O", "O", "O", "O", "O", "O", "O", "O", "O", "O", "Hf", "Hf", "Hf", "Hf", "Hf", "Hf", "Hf", "Hf", "Hf", "Hf", "Hf", "Pb", "Pb", "Pb", "Pb", "Pb", "Pb", "Pb", "Pb", "Pb", "Pb", "Pb", "O", "O", "O", "O", "O", "O", "O", "O", "O", "O", "O", "O", "O", "O", "O", "O", "O", "O", "O", "O", "O", "O", "O", "O", "O", "O", "O", "O", "O", "O", "O", "O", "O", "O", "O", "O", "O", "O", "O", "Sn", "Sn", "Sn", "Sn", "Sn", "Sn", "Sn", "Sn", "Sn", "Sn", "Sn", "Sn", "Sn", "Sr", "Sr", "Sr", "Sr", "Sr", "Sr", "Sr", "Sr", "Sr", "Sr", "Sr", "Sr", "Sr"], "cell": [[5.723, 0.0, 0.0], [0.0, 5.723, 0.0], [0.0, 0.0, 49.21117]], "positions": [[1.277696, 1.593153, 48.940898], [1.186072, 1.674164, 8.103573], [1.188566, 1.67234, 16.431138], [4.047572, 1.187336, 8.565645], [4.047481, 1.187213, 16.895842], [1.594827, 4.442532, 48.939005], [1.675428, 4.535664, 8.103573], [1.669682, 4.529947, 16.44287], [4.536928, 4.048836, 8.565645], [4.541873, 4.045141, 16.903942], [0.280014, -0.07296, 2.094501], [0.325686, 0.04057, 10.418261], [0.314287, 0.062025, 18.755833], [2.565907, 2.801843, 2.080918], [2.535814, 2.90207, 10.418261], [2.539307, 2.839128, 18.753609], [1.198897, 1.659085, 4.400443], [1.186072, 1.674164, 12.73295], [1.222454, 1.640662, 21.10751], [4.031007, 1.167808, 3.953306], [4.047572, 1.187336, 12.270878], [4.034144, 1.172844, 20.638907], [1.658235, 4.516755, 4.40705], [1.675428, 4.535664, 12.73295], [1.676648, 4.53506, 21.076925], [4.548556, 4.031985, 3.957791], [4.536928, 4.048836, 12.270878], [4.538068, 4.048159, 20.588328], [5.389292, 5.664962, 6.254406], [5.397314, 5.68243, 14.585566], [3.190141, 2.804115, 6.247883], [3.187186, 2.82093, 14.585566], [3.193279, 2.801949, 22.903061], [0.01222, 0.024267, 0.01237], [0.0, 0.0, 8.334609], [0.002745, 0.002403, 16.671248], [2.8615, 2.8615, 8.334609], [2.860734, 2.869118, 16.66954], [0.005597, 0.021537, 4.173516], [0.0, 0.0, 12.501914], [0.000806, -0.003151, 20.841591], [2.856741, 2.880556, 4.166391], [2.8615, 2.8615, 12.501914], [2.862706, 2.882776, 20.831658], [2.887291, 5.810068, 2.074327], [2.856115, 5.637735, 10.418261], [2.869381, 5.713138, 18.77403], [-0.022041, 2.965761, 2.076885], [0.005385, 2.776235, 10.418261], [0.002145, 2.78857, 18.740021], [2.870418, 0.113003, 6.252098], [2.866885, 0.085265, 14.585566], [5.716015, 2.977265, 6.250917], [5.717615, 2.946765, 14.585566], [5.753082, 2.924011, 22.914841], [1.248971, 1.608973, 24.660405], [1.243903, 1.615774, 32.746257], [1.243737, 1.615091, 40.834347], [4.10216, 1.241403, 25.214724], [4.105403, 1.245726, 33.317935], [4.105164, 1.243711, 41.406402], [4.07376, 1.22667, 0.2248], [1.64132, 4.497816, 24.682149], [1.617597, 4.477274, 32.746257], [1.61833, 4.476442, 40.833816], [4.467355, 4.115908, 25.25364], [4.479097, 4.107226, 33.317935], [4.480433, 4.105298, 41.406194], [4.488202, 4.079048, 0.229346], [0.379113, 0.082987, 26.960866], [0.38416, 0.076092, 35.05448], [0.385658, 0.073874, 43.14048], [2.476958, 2.923304, 26.962768], [2.47734, 2.937592, 35.05448], [2.478139, 2.936767, 43.142385], [1.242551, 1.614295, 29.273285], [1.243903, 1.615774, 37.362704], [1.247327, 1.610608, 45.447786], [4.104757, 1.243401, 28.703926], [4.105403, 1.245726, 36.791025], [4.104054, 1.239329, 44.87984], [1.618581, 4.476827, 29.267236], [1.617597, 4.477274, 37.362704], [1.618731, 4.472915, 45.450307], [4.479794, 4.103723, 28.699986], [4.479097, 4.107226, 36.791025], [4.483009, 4.100332, 44.881002], [5.379925, 5.695477, 22.904111], [5.339546, 5.64435, 31.008946], [5.33884, 5.646908, 39.099249], [5.374118, 5.658916, 47.183066], [3.244273, 2.785865, 31.00906], [3.24566, 2.785408, 39.099249], [3.244153, 2.787777, 47.185382], [-0.005538, -0.015995, 24.936174], [0.0, 0.0, 33.032096], [0.000373, -0.001273, 41.119831], [2.868167, 2.863731, 24.940073], [2.8615, 2.8615, 33.032096], [2.861841, 2.86031, 41.121164], [2.856547, 2.876985, 0.013972], [-0.000939, -0.002432, 28.985438], [0.0, 0.0, 37.076865], [0.0011, -0.003944, 45.160159], [2.86105, 2.859185, 28.986063], [2.8615, 2.8615, 37.076865], [2.863891, 2.857787, 45.165743], [2.889197, 5.572305, 26.965755], [2.892675, 5.571609, 35.05448], [2.892999, 5.568716, 43.142156], [5.691834, 2.702001, 26.967009], [5.691825, 2.710109, 35.05448], [5.693326, 2.70742, 43.141536], [2.835609, 0.145184, 22.913809], [2.829877, 0.150276, 31.008975], [2.830325, 0.151391, 39.099249], [2.84354, 0.144932, 47.180177], [0.0304, 3.011646, 31.009758], [0.031175, 3.012891, 39.099249], [0.035377, 3.007368, 47.177449]]}}, "run_times": ["r²SCAN relaxation of a strained layer in the DFT code, 4 runs (20 atoms): 24 to 71 s each on 16 vCPUs (AMD EPYC, Intel Xeon).", "r²SCAN bands and permittivity of a strained layer in the DFT code, 2 runs (20 atoms): 63 to 167 s each on 16 vCPUs (AMD EPYC, Intel Xeon).", "r²SCAN, HSE06, dielectric-dependent hybrid and spin–orbit levels of a strained layer in the DFT code, 2 runs (20 atoms): 184 to 284 s each on 16 vCPUs (AMD EPYC, Intel Xeon).", "r²SCAN relaxation of the superlattice (120 atoms): 431 s on 16 vCPUs (Intel Xeon)."]}